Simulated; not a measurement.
{"formula": "Mn2FeIr", "space_group": "I4/mmm", "property": "relaxed structure and formation energy", "method": {"name": "r²SCAN", "program": "dft", "known_error": "On magnetic metals in our tests, it missed measured formation enthalpies by 0.08 eV per atom and volumes by 2% on average. Its competing phases and elements may have used any of our builds. Put on one zero, their energies agreed within 0.13 meV per atom in nine of ten, but about one magnetic run in fifty ended in another state."}, "notes": ["A learned potential took the relaxation's first steps, and DFT finished it. No distortion of lower symmetry was looked for, except any that an order of spins or orbitals brings, so the crystal may be unstable against one.", "In our tests the cohesive energies of 22 transition metals missed by 0.4 eV per atom on average, and a compound carries its elements' errors in proportion.", "The states at the Fermi level are averaged over about 0.1 eV.", "The formation energy is relative to antiferromagnetic δ-Mn (lower in r²SCAN than its usual form), ferromagnetic bcc Fe and fcc Ir.", "Our list of phases has no other structure of this formula, so none was compared.", "r²SCAN puts the magnetic metals Cr, Fe and Co too low in energy beside many of their compounds, so one that has been made can seem unstable, most of all where that element is among its competing phases. In our tests, the formation energies of CoSb, Co₂P, Zr₂Co, HfCo₂, FeGe, FeSi and Cr₃Si lay about 0.1 to 0.2 eV per atom above measured ones, but those of Pt's alloys with Cr or Fe (CrPt₃, FePt, FePt₃ and Fe₃Pt) lay about as far below.", "r²SCAN can give a metal moments that are too large, or that the real one lacks, and can choose the wrong order.", "r²SCAN's large moments on Mn made several metals' volumes over 5% too large in our tests."], "caution": "Some of these results are doubtful; see the notes after them.", "values": {"formation_energy_eV_per_atom": -0.233, "energy_above_hull_meV_per_atom": 82, "cohesive_energy_eV_per_atom": 4.79, "band_gap_eV": 0.0, "states_at_fermi_level_per_eV_per_atom": 0.62, "unenhanced_sommerfeld_coefficient_mJ_per_K2_per_mol_of_atoms": 1.45, "density_g_per_cm3": 11.26, "volume_Å3_per_atom": 13.2, "magnetic_order": "antiferromagnetic", "kind_of_order_is_decided_in_this_method": true, "net_moment_μB_per_formula_unit": 0.0, "formation_energy_with_spin_orbit_eV_per_atom": -0.231, "band_gap_with_spin_orbit_eV": 0.0, "states_at_fermi_level_with_spin_orbit_per_eV_per_atom": 0.61, "dimensions_of_bonding": 3, "is_polar": false, "nearest_neighbours_Å": {"Fe–Ir": 2.65, "Mn–Mn": 2.65}, "neighbours": {"Mn": "4 Mn at 2.65 Å, 4 Fe at 2.65 Å and 4 Ir at 2.65 Å [cuboctahedron]", "Fe": "4 Ir at 2.65 Å and 8 Mn at 2.65 Å [cuboctahedron]", "Ir": "4 Fe at 2.65 Å and 8 Mn at 2.65 Å [cuboctahedron]"}, "shortest_distances_of_other_pairs_Å": {"Fe–Fe": 3.75, "Ir–Ir": 3.75}, "lowest_mixture_of_other_formulas": [{"formula": "Mn2Ir", "space_group": "Cmmm", "share_of_atoms": 0.75, "formation_energy_eV_per_atom": -0.42, "structure_is_from": "our own calculations"}, {"formula": "Fe", "share_of_atoms": 0.25}], "energy_above_that_mixture_meV_per_atom": 82}, "structure": {"cell": {"a": 3.748, "c": 7.518}, "sites": [["Mn", "4d", 0, 0.5, 0.25], ["Fe", "2a", 0, 0, 0], ["Ir", "2b", 0, 0, 0.5]], "relaxed_in": "r²SCAN", "before_relaxation": {"source": "a calculated one from the Alexandria database", "space_group": "I4/mmm", "cell": {"a": 3.637, "c": 7.328}, "sites": [["Mn", "4d", 0, 0.5, 0.25], ["Fe", "2a", 0, 0, 0], ["Ir", "2b", 0, 0, 0.5]]}}, "notes_on_the_results": {"notes": ["The values with spin–orbit coupling rest on a further run, with no atom moved and the spins started along c. All the others leave it out. The coupling's change in the states at the Fermi level is only rough, above all near a band's edge, since its tetrahedra aren't corrected for the bands' curvature.", "The hull is built from a list of measured and predicted phases of these elements, in the same method. Most of those were relaxed by a learned potential and then loosely by DFT, which in a few left the potential's cell as it was. Where a further search of such a phase's structure and magnetic order ended lower and lowers the hull, that result counts.", "In its magnetic order, a distortion strains the crystal by up to 0.9% and shifts atoms by up to 0.01 Å, which is averaged out in the structure that is given."]}, "run_times": {"relaxation_and_ground_state": ["The learned potential PET-OMat, first guess at the structure, which DFT may not use (4 atoms): 7 s on 4 vCPUs (AMD EPYC).", "r²SCAN single point, 16 runs (spin-polarised): from 9 s (4 atoms, 864 k-points, light settings) to 57 s (8 atoms, 432 k-points, light settings) on 4 vCPUs (Intel Xeon), summing to 5.0 min.", "r²SCAN single point, 4 runs (8 atoms, spin-polarised): from 9 s (512 k-points, light settings) to 21 s (880 k-points) on 16 vCPUs (Intel Xeon), summing to 59 s.", "r²SCAN relaxation, 3 runs (4 atoms, 800 k-points, spin-polarised): from 19 s (2 steps) to 42 s (8 steps) on 4 vCPUs (Intel Xeon), summing to 99 s.", "r²SCAN relaxation, 6 runs (spin-polarised): from 14 s (8 atoms, 400 k-points, 2 steps) to 41 s (8 atoms, 400 k-points, 7 steps) on 16 vCPUs (Intel Xeon), summing to 2.5 min.", "r²SCAN single point with band energies (8 atoms, 880 k-points, bands at 352 k-points, spin-polarised): 27 s on 16 vCPUs (Intel Xeon).", "r²SCAN single point with density of states (8 atoms, 160 k-points, 1,280-point k-mesh for the density of states, spin-polarised): 11 s on 16 vCPUs (Intel Xeon).", "r²SCAN+SOC single point with density of states (8 atoms, 160 k-points, 1,280-point k-mesh for the density of states): 30 s on 16 vCPUs (Intel Xeon).", "Together these used 1.7 vCPU-hours."]}}